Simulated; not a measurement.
{"material": "amorphous C₅₀H₅₀ at 2.273 g/cm³", "nominal_atomic_percent": {"C": 50.0, "H": 50.0}, "how_its_cells_were_made": "Learned potentials (NEPs) cooled 6 melts of about 152 atoms (starting temperature 4000 K) at 8.8 K/ps, at the stated density. Of several coolings of each, the amorphous one of lowest energy was annealed by the learned potential PET-MAD. The amorphous ones were 6 from NEP89. VASP, in r²SCAN+rVV10 without spin, then relaxed each glass's atoms at 0 K. Springs hindered gas molecules from forming while it was hot. The density is an input. So fast a quench leaves far more dangling bonds than a real film has, and the composition may really crystallise or unmix.", "cell": "Number 5 of 6. One cell's values scatter about the glass's.", "atoms_in_the_cell": {"C": 76, "H": 76}, "structure": {"method": "A learned potential's quench, last relaxed in r²SCAN+rVV10 by our DFT code.", "cubic_cell_side_angstrom": 8.975, "positions_angstrom": {"C": [[0.68, 8.25, 8.13], [6.18, 4.27, 2.76], [7.71, 2.29, 6.67], [6.69, 1.37, 1.74], [8.42, 3.68, 1.83], [7.61, 1.95, 5.16], [8.78, 3.26, 0.39], [4.87, 5.08, 2.93], [8.48, 8.61, 5.95], [7.51, 6.17, 1.92], [8.53, 1.43, 7.65], [6.07, 4.16, 5.18], [5.65, 0.47, 5.27], [2.12, 7.95, 7.92], [7.77, 3.72, 7.09], [6.58, 4.44, 6.55], [5.35, 7.01, 4.8], [2.32, 6.96, 4.41], [6.76, 4.6, 0.36], [8.57, 2.62, 2.86], [2.54, 2.09, 5.92], [4.43, 6.41, 5.89], [6.81, 7.07, 5.12], [2.59, 8.43, 4.44], [4.79, 2.84, 6.63], [3.06, 4.37, 6.69], [4.43, 0.1, 8.46], [3.97, 5.42, 1.74], [8.03, 3.08, 4.2], [4.27, 5.18, 7.04], [6.67, 6.84, 0.88], [8.93, 6.5, 1.69], [3.13, 6.13, 5.25], [4.98, 8.41, 7.29], [5.03, 6.49, 3.45], [0.69, 5.61, 0.76], [2.06, 2.6, 4.6], [3.81, 2.22, 1.4], [6.8, 5.95, 8.71], [1.84, 8.74, 2.25], [6.3, 8.95, 1.81], [2.94, 4.63, 0.96], [6.94, 8.25, 0.68], [2.94, 0.23, 8.28], [2.01, 4.63, 3.19], [7.56, 3.6, 8.59], [2.7, 4.86, 5.4], [1.98, 6.13, 3.13], [0.16, 4.29, 6.81], [4.4, 7.29, 7.0], [0.5, 2.16, 8.6], [3.91, 6.35, 7.99], [2.49, 2.45, 2.07], [5.29, 4.11, 7.27], [2.29, 0.37, 3.51], [2.01, 3.89, 1.89], [5.27, 2.9, 5.22], [2.81, 6.47, 1.92], [7.24, 4.67, 1.77], [3.34, 2.93, 6.82], [6.98, 4.18, 4.05], [3.0, 7.92, 1.76], [7.18, 7.94, 6.29], [2.15, 5.9, 0.67], [6.1, 8.95, 6.57], [2.13, 4.06, 4.39], [8.12, 1.38, 2.17], [5.09, 8.5, 4.53], [8.32, 0.64, 4.85], [6.12, 1.75, 4.8], [0.25, 0.24, 7.07], [0.18, 5.63, 6.21], [2.68, 1.83, 3.47], [0.5, 6.38, 3.04], [2.5, 6.55, 8.35], [0.64, 4.2, 1.2]], "H": [[0.95, 1.4, 0.23], [2.53, 0.72, 0.17], [6.09, 1.69, 3.73], [6.06, 6.16, 7.98], [8.45, 6.27, 6.69], [5.35, 4.93, 5.03], [7.54, 5.1, 4.06], [0.05, 7.51, 1.34], [4.52, 2.93, 1.8], [0.34, 0.8, 4.44], [5.14, 1.96, 7.14], [6.97, 2.69, 8.67], [4.07, 6.91, 3.33], [1.02, 2.34, 4.61], [3.01, 8.68, 5.4], [7.3, 7.37, 7.2], [1.14, 6.1, 6.32], [7.99, 8.49, 0.66], [5.24, 8.79, 1.79], [7.8, 1.01, 8.33], [6.55, 8.6, 8.72], [6.65, 8.53, 2.74], [0.68, 4.33, 7.76], [3.25, 4.03, 0.11], [6.71, 2.1, 6.99], [4.28, 4.5, 3.63], [0.03, 5.52, 3.5], [3.87, 8.28, 2.27], [2.23, 7.86, 6.84], [8.72, 1.28, 1.29], [2.26, 4.6, 7.38], [7.75, 0.15, 4.09], [1.34, 2.61, 8.08], [1.75, 1.89, 1.55], [4.54, 6.49, 8.84], [8.94, 5.59, 5.16], [4.65, 8.49, 0.35], [0.15, 7.84, 5.53], [2.77, 0.9, 7.47], [8.34, 0.47, 2.7], [7.28, 7.5, 4.25], [5.64, 6.82, 1.18], [3.11, 1.19, 5.75], [5.86, 3.3, 2.49], [1.65, 1.84, 6.45], [0.55, 8.66, 0.14], [8.86, 3.61, 4.64], [0.27, 5.7, 8.75], [5.74, 4.3, 0.52], [6.75, 5.49, 6.63], [5.62, 7.05, 2.76], [1.15, 0.55, 6.58], [4.64, 5.8, 1.01], [0.73, 3.59, 6.22], [0.97, 8.18, 2.45], [1.37, 6.95, 4.94], [1.53, 0.46, 1.51], [7.26, 6.51, 2.9], [0.18, 7.24, 3.64], [7.76, 6.07, 8.24], [6.06, 1.96, 2.35], [0.64, 2.48, 3.0], [3.12, 2.64, 7.84], [4.44, 2.99, 4.53], [4.9, 1.06, 8.63], [4.79, 8.77, 3.54], [7.24, 6.11, 5.22], [5.3, 3.88, 8.3], [4.16, 1.22, 1.63], [0.08, 7.35, 8.1], [6.52, 0.71, 7.21], [3.15, 8.07, 0.74], [1.9, 6.0, 7.66], [3.76, 1.83, 3.64], [3.81, 2.33, 0.33], [6.52, 1.74, 0.73]]}}, "density": {"method": "It's an input.", "g_per_cm3": 2.27}, "pressure": {"method": "The static pressure at that density, in r²SCAN+rVV10 by our DFT code.", "known_error": "It was within 1.5 GPa of VASP's in 19 films. It depends on the quench, and isn't a prediction of a deposited film's stress.", "caution": "Some of these results are doubtful; see the notes after them.", "gpa": 33.4, "notes_on_the_results": {"caution": ["At this density the quenched network is strongly compressed, so the values below aren't those of a film that is free of stress."]}}, "thermal_conductivity": {"method": "Calculated by the harmonic theory of Allen and Feldman, in r²SCAN+rVV10 without spin, by our plane-wave PAW DFT code. That relaxed the cell's atoms again at its volume, to 0.003 eV/Å, and found its force constants by perturbation theory, at 500 eV and the k-point (¼, ¼, ¼). They were interpolated to 4×4×4 wavevectors, with the long-ranged forces of the Born charges. A mode's diffusivity sums its couplings to the others by the heat flux, and we gave that sum's delta function a Gaussian's standard deviation of 2.7 meV, which is four spacings of the lower half of the modes. The modes have Bose–Einstein statistics, and the structure is frozen at every temperature. Anharmonicity, the long free paths of sound waves, any electrons' heat and a film's interfaces are left out.", "known_error": "It failed its check, and can read far too low. For 17 films of silicon nitride, silicon and carbon at room temperature, it gave a median 0.7 of the measured value, and 0.4 to 1.0 for eight in ten. It told them apart no better than one constant does. Hydrogenated silicon came out at a third of the measured value, and a bulk diamond-like carbon at under a tenth. Three carbon films read 0.8 to 1.5 at room temperature, and 0.4 to 0.9 at 100 K.", "cautions": ["Some of these results are doubtful; see the notes after them."], "at_300_k_w_per_m_k": 1.34, "along_x_y_and_z_at_300_k_w_per_m_k": [1.13, 1.56, 1.32], "by_temperature_w_per_m_k": {"100 K": 0.399, "150 K": 0.683, "200 K": 0.934, "250 K": 1.15, "300 K": 1.34, "400 K": 1.63, "500 K": 1.85, "600 K": 2.01}, "notes_on_the_results": {"cautions": ["In this cell, halving or doubling the Gaussian changes the value at 100 K by 19%."]}}, "dielectric_response": {"method": "Perturbation theory in r²SCAN+rVV10 by our DFT code, on a shifted 2×2×2 mesh, with the ions' part from the harmonic modes at Γ. One soft mode can dominate that part in a cell.", "known_error": "These weren't checked against measurements, and defect levels in a quenched cell's gap can inflate them. In 16 cells the electronic constant was a median 7% above that of a method in VASP, and the static one 11%.", "electronic_dielectric_constant": 4.39, "static_dielectric_constant": 4.5, "mean_born_charges_e": {"C": -0.03, "H": 0.03}}, "run_times": ["r²SCAN+rVV10 relaxation, perturbation theory with a field and Allen–Feldman sums in our DFT code (152 atoms): 554 s on 16 vCPUs (AMD EPYC)."]}